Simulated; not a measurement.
{"formula": "SrCr3Ti4O12", "space_group": "Im-3", "property": "refractive index and optical absorption", "method": {"name": "r²SCAN+U by independent particles, moved to HSE06's gap, without excitons, local fields, phonons or spin–orbit coupling", "program": "dft", "known_error": "We have no test on magnets, and in our tests on 54 other crystals with direct gaps over 1.2 eV, it missed the refractive index measured below the gap by 3% on average."}, "notes": ["The onsets share the error of HSE06's gap. In our tests on 44 magnetic insulators of 3d metals, HSE06 missed the measured gap, mostly an edge of absorption, by 0.7 eV on average, and was usually too wide.", "The remaining notes are on the crystal's structure and ground state.", "In our tests on oxides, the gap in r²SCAN with a U missed measured ones by 0.5 eV on average, and was about as often too wide as too narrow.", "r²SCAN+U can choose the wrong magnetic order, or give one to a crystal that really has none."], "caution": "Some of these results are doubtful; see the notes after them.", "values": {"refractive_index_at_long_wavelengths": 2.42, "electronic_permittivity": 5.86, "refractive_index_at_589_nm": 2.72, "abbe_number": null, "onset_of_direct_absorption_at_1_per_μm_eV": 2.05, "onset_above_band_gap_eV": 0.39, "onset_of_direct_absorption_at_10_per_μm_eV": 2.59, "direct_absorption_at_589_nm_per_μm": 1.8, "efficiency_of_an_ideal_solar_cell_0.5_μm_thick_by_direct_absorption_percent": 17.2}, "structure": {"cell": {"a": 7.511}, "sites": [["Sr", "2a", 0, 0, 0], ["Cr", "6b", 0, 0.5, 0.5], ["Ti", "8c", 0.25, 0.25, 0.25], ["O", "24g", 0, 0.1855, 0.3004]], "relaxed_in": "r²SCAN+U (U = 1 eV on Cr and 1.4 eV on Ti)", "starting_structure": "a calculated one from the Open Quantum Materials Database"}, "ground_state": {"method": "r²SCAN+U", "program": "dft", "energy_above_hull_meV_per_atom": 38, "magnetic_order": "antiferromagnetic"}, "notes_on_the_results": {"notes": ["Every transition is moved up by 0.97 eV, which makes the least direct gap 1.76 eV, as in HSE06. The band gap in HSE06 is 1.66 eV, and without phonons nothing is absorbed between the two.", "The transition across r²SCAN+U's least direct gap is forbidden or nearly so: its Kane energy 2|p|²/m is under 0.01 eV. The first transition at that point whose mean Kane energy is 1 eV or more lies 2.36 eV higher.", "Up to 9 eV, the mean ε₂, smoothed by 0.1 eV, has peaks of 2.9 at 2.8 eV, 7.7 at 5.8 eV and 5.7 at 8.4 eV.", "Light of 589 nm lies above the direct gap, so the index there is the real part of a complex one, which we haven't tested and which can change fast with the wavelength. The index rises by 0.3313 from 656 to 486 nm, for an Abbe number of 5.2, which doesn't count, since the crystal absorbs at or near those wavelengths.", "Sunlight (AM1.5G) offers 23.9 mA/cm² above the band gap of 1.66 eV, of which a film 500 nm thick on a mirror, with no reflection at its front, absorbs 13.9 by direct transitions. With only the radiative loss of a perfect absorber with that gap, a film's efficiency would be 17.2%. That is as uncertain as the absorption near the edge.", "The shift exceeds the gap that it corrects, so the strength of the absorption near the edge is uncertain. Where that absorption is strong, the index is uncertain too, even at long wavelengths. In a magnet one shift for all transitions is crude, and those within an ion's own shell, which colour many such crystals, are missing.", "The remaining notes are on the crystal's structure and ground state.", "The lowest calculated mixture of competing phases rests on the fitted energy of Cr, with which that metal's compounds are usually off by 0.1 eV for each of its atoms, and seldom by over 0.3. Alloys and other metal-rich compounds of Cr are left out in r²SCAN+U, and one of them might lower the mixture."]}, "run_times": {"this_property": ["HSE06 single point with band energies (40 atoms, 3×3×3 k-mesh, bands at 4 k-points, spin-polarised): 39 s on 32 vCPUs (AMD EPYC).", "r²SCAN+U single point with independent-particle optics (40 atoms, 108 k-points, 353 bands, k·p interpolation between the k-points, spin-polarised): 96 s on 16 vCPUs (AMD EPYC).", "r²SCAN+U single point with independent-particle optics (40 atoms, 108 k-points, 1 k-point for the optics, 129 empty bands, spin-polarised): 26 s on 16 vCPUs (AMD EPYC).", "Together these used 53 vCPU-minutes."]}}